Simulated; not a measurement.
{"series": "Ions by the loss of CH2Ph from Si(CH2Ph)X3, in the gas", "what_changes": "the ligand X", "about": "These values are gathered from the members' own records, and the series may have further members that aren't given here. A pair of members is compared in the methods that have both. The methods disagree on it if two put it in opposite orders, each by more than any stated margin, and it's otherwise too close to tell if one is within that margin. Signs are counted likewise. A percentage is null where the mean size is within the margin. Agreement between methods doesn't show that they're right.", "quantities": [{"quantity": "the threshold at 0 K of dissociative attachment, with the electron on what is lost, in eV", "methods_and_checks": ["A threshold is the least energy that an electron has to bring for the parts at rest, with no barrier or resonance calculated, and a negative one means that the step gives out energy. Single points in PySCF, in a triple-zeta basis with diffuse functions (quadruple zeta for CCSD(T)), on ωB97X-D3(BJ) structures, with a shared spin–orbit shift and, unless the value is vertical, zero-point energy. A member may never have been made. Each ion has the lowest form that any start reached. Other isomers weren't searched for, and may lie lower. Thresholds of attachment aren't checked against measurements."], "members": [{"member": "e⁻ + SiH3(CH2Ph) → SiH3 + CH2Ph⁻ (X = H)", "ωB97M-V": 2.38, "PBE0-D3(BJ)": 2.23, "r²SCAN-D4": 2.06, "B2GP-PLYP-D3(BJ)": 2.33, "CCSD(T)": 2.31}, {"member": "e⁻ + SiMe3(CH2Ph) → SiMe3 + CH2Ph⁻ (X = Me)", "ωB97M-V": 2.67, "PBE0-D3(BJ)": 2.46, "r²SCAN-D4": 2.31, "B2GP-PLYP-D3(BJ)": 2.58}, {"member": "e⁻ + Si(CH2Ph)F3 → SiF3 + CH2Ph⁻ (X = F)", "ωB97M-V": 2.96, "PBE0-D3(BJ)": 2.77, "r²SCAN-D4": 2.62, "B2GP-PLYP-D3(BJ)": 2.86}, {"member": "e⁻ + Si(CH2Ph)Cl3 → SiCl3 + CH2Ph⁻ (X = Cl)", "ωB97M-V": 2.68, "PBE0-D3(BJ)": 2.49, "r²SCAN-D4": 2.3, "B2GP-PLYP-D3(BJ)": 2.62}, {"member": "e⁻ + Si(CH2Ph)(OMe)3 → Si(OMe)3 + CH2Ph⁻ (X = OMe, methoxo)", "ωB97M-V": 2.87, "PBE0-D3(BJ)": 2.64, "r²SCAN-D4": 2.46, "B2GP-PLYP-D3(BJ)": 2.76}], "agreement": {"margin": 0.05, "all methods": {"on_each_member's_sign": {"agree": 5, "disagree": 0}, "on_each_pair's_order": {"agree": 9, "disagree": 0, "too_close_to_tell": 1}}, "PBE0-D3(BJ) against ωB97M-V": {"on_each_member's_sign": {"agree": 5, "disagree": 0}, "on_each_pair's_order": {"agree": 9, "disagree": 0, "too_close_to_tell": 1}, "mean_difference": -0.194, "mean_absolute_difference_as_percent_of_the_mean_size": 7.2, "mean_absolute_difference_in_changes_between_members_as_percent_of_their_mean_size": 13.2}, "r²SCAN-D4 against ωB97M-V": {"on_each_member's_sign": {"agree": 5, "disagree": 0}, "on_each_pair's_order": {"agree": 9, "disagree": 0, "too_close_to_tell": 1}, "mean_difference": -0.362, "mean_absolute_difference_as_percent_of_the_mean_size": 13.3, "mean_absolute_difference_in_changes_between_members_as_percent_of_their_mean_size": 16.2}, "B2GP-PLYP-D3(BJ) against ωB97M-V": {"on_each_member's_sign": {"agree": 5, "disagree": 0}, "on_each_pair's_order": {"agree": 9, "disagree": 0, "too_close_to_tell": 1}, "mean_difference": -0.082, "mean_absolute_difference_as_percent_of_the_mean_size": 3.0, "mean_absolute_difference_in_changes_between_members_as_percent_of_their_mean_size": 11.8}}}, {"quantity": "the threshold at 0 K of dissociative ionisation, in eV", "methods_and_checks": ["A threshold is the least energy that an electron has to bring for the parts at rest, with no barrier or resonance calculated, and a negative one means that the step gives out energy. Single points in PySCF, in a triple-zeta basis with diffuse functions (quadruple zeta for CCSD(T)), on ωB97X-D3(BJ) structures, with a shared spin–orbit shift and, unless the value is vertical, zero-point energy. A member may never have been made. Each ion has the lowest form that any start reached. Other isomers weren't searched for, and may lie lower. The check that follows covers only the members that are marked as within it. On 16 measured thresholds of dissociative ionisation (of halomethanes, three hydrides and three carbonyls), ωB97M-V is off by a mean of 0.25 eV (2.1%), which passes the limit of 3% that was set beforehand, as do its trends."], "members": [{"member": "e⁻ + SiH3(CH2Ph) → SiH3⁺ + CH2Ph + 2 e⁻ (X = H)", "note": "In the reference determinant of B2GP-PLYP-D3(BJ), CH2Ph is a mixture of spins (⟨S²⟩ is 0.95, against 0.75 for a pure doublet), which makes B2GP-PLYP-D3(BJ) less sure.", "ωB97M-V": 11.23, "PBE0-D3(BJ)": 11.27, "r²SCAN-D4": 11.18, "B2GP-PLYP-D3(BJ)": 11.32, "CCSD(T)": 11.31}, {"member": "e⁻ + SiMe3(CH2Ph) → SiMe3⁺ + CH2Ph + 2 e⁻ (X = Me)", "note": "In the reference determinant of B2GP-PLYP-D3(BJ), CH2Ph is a mixture of spins (⟨S²⟩ is 0.95, against 0.75 for a pure doublet), which makes B2GP-PLYP-D3(BJ) less sure.", "ωB97M-V": 9.59, "PBE0-D3(BJ)": 9.51, "r²SCAN-D4": 9.39, "B2GP-PLYP-D3(BJ)": 9.72}, {"member": "e⁻ + Si(CH2Ph)F3 → SiF3⁺ + CH2Ph + 2 e⁻ (X = F)", "note": "In the reference determinant of B2GP-PLYP-D3(BJ), CH2Ph is a mixture of spins (⟨S²⟩ is 0.95, against 0.75 for a pure doublet), which makes B2GP-PLYP-D3(BJ) less sure.", "ωB97M-V": 12.84, "PBE0-D3(BJ)": 12.83, "r²SCAN-D4": 12.65, "B2GP-PLYP-D3(BJ)": 12.95}, {"member": "e⁻ + Si(CH2Ph)Cl3 → SiCl3⁺ + CH2Ph + 2 e⁻ (X = Cl)", "note": "In the reference determinant of B2GP-PLYP-D3(BJ), CH2Ph is a mixture of spins (⟨S²⟩ is 0.95, against 0.75 for a pure doublet), which makes B2GP-PLYP-D3(BJ) less sure.", "ωB97M-V": 11.3, "PBE0-D3(BJ)": 11.26, "r²SCAN-D4": 11.06, "B2GP-PLYP-D3(BJ)": 11.42}, {"member": "e⁻ + Si(CH2Ph)(OMe)3 → Si(OMe)3⁺ + CH2Ph + 2 e⁻ (X = OMe, methoxo)", "note": "In the reference determinant of B2GP-PLYP-D3(BJ), CH2Ph is a mixture of spins (⟨S²⟩ is 0.95, against 0.75 for a pure doublet), which makes B2GP-PLYP-D3(BJ) less sure.", "ωB97M-V": 9.69, "PBE0-D3(BJ)": 9.63, "r²SCAN-D4": 9.46, "B2GP-PLYP-D3(BJ)": 9.71}], "agreement": {"margin": 0.05, "all methods": {"on_each_member's_sign": {"agree": 5, "disagree": 0}, "on_each_pair's_order": {"agree": 8, "disagree": 1, "too_close_to_tell": 1}}, "PBE0-D3(BJ) against ωB97M-V": {"on_each_member's_sign": {"agree": 5, "disagree": 0}, "on_each_pair's_order": {"agree": 9, "disagree": 0, "too_close_to_tell": 1}, "mean_difference": -0.03, "mean_absolute_difference_as_percent_of_the_mean_size": 0.4, "mean_absolute_difference_in_changes_between_members_as_percent_of_their_mean_size": 3.6}, "r²SCAN-D4 against ωB97M-V": {"on_each_member's_sign": {"agree": 5, "disagree": 0}, "on_each_pair's_order": {"agree": 9, "disagree": 1}, "mean_difference": -0.182, "mean_absolute_difference_as_percent_of_the_mean_size": 1.7, "mean_absolute_difference_in_changes_between_members_as_percent_of_their_mean_size": 5.2}, "B2GP-PLYP-D3(BJ) against ωB97M-V": {"on_each_member's_sign": {"agree": 5, "disagree": 0}, "on_each_pair's_order": {"agree": 9, "disagree": 0, "too_close_to_tell": 1}, "mean_difference": 0.094, "mean_absolute_difference_as_percent_of_the_mean_size": 0.9, "mean_absolute_difference_in_changes_between_members_as_percent_of_their_mean_size": 3.1}}}, {"quantity": "the threshold at 0 K of dissociative attachment, with the electron on what remains, in eV", "methods_and_checks": ["A threshold is the least energy that an electron has to bring for the parts at rest, with no barrier or resonance calculated, and a negative one means that the step gives out energy. Single points in PySCF, in a triple-zeta basis with diffuse functions (quadruple zeta for CCSD(T)), on ωB97X-D3(BJ) structures, with a shared spin–orbit shift and, unless the value is vertical, zero-point energy. A member may never have been made. Each ion has the lowest form that any start reached. Other isomers weren't searched for, and may lie lower. Thresholds of attachment aren't checked against measurements."], "members": [{"member": "e⁻ + SiH3(CH2Ph) → SiH3⁻ + CH2Ph (X = H)", "note": "In the reference determinant of B2GP-PLYP-D3(BJ), CH2Ph is a mixture of spins (⟨S²⟩ is 0.95, against 0.75 for a pure doublet), which makes B2GP-PLYP-D3(BJ) less sure.", "ωB97M-V": 1.81, "PBE0-D3(BJ)": 1.73, "r²SCAN-D4": 1.57, "B2GP-PLYP-D3(BJ)": 2.06, "CCSD(T)": 1.84}, {"member": "e⁻ + SiMe3(CH2Ph) → SiMe3⁻ + CH2Ph (X = Me)", "note": "In the reference determinant of B2GP-PLYP-D3(BJ), CH2Ph is a mixture of spins (⟨S²⟩ is 0.95, against 0.75 for a pure doublet), which makes B2GP-PLYP-D3(BJ) less sure.", "ωB97M-V": 2.62, "PBE0-D3(BJ)": 2.56, "r²SCAN-D4": 2.41, "B2GP-PLYP-D3(BJ)": 2.78}, {"member": "e⁻ + Si(CH2Ph)F3 → SiF3⁻ + CH2Ph (X = F)", "note": "In the reference determinant of B2GP-PLYP-D3(BJ), CH2Ph is a mixture of spins (⟨S²⟩ is 0.95, against 0.75 for a pure doublet), which makes B2GP-PLYP-D3(BJ) less sure.", "ωB97M-V": 1.29, "PBE0-D3(BJ)": 1.3, "r²SCAN-D4": 1.25, "B2GP-PLYP-D3(BJ)": 1.53}, {"member": "e⁻ + Si(CH2Ph)Cl3 → SiCl3⁻ + CH2Ph (X = Cl)", "note": "In the reference determinant of B2GP-PLYP-D3(BJ), CH2Ph is a mixture of spins (⟨S²⟩ is 0.95, against 0.75 for a pure doublet), which makes B2GP-PLYP-D3(BJ) less sure.", "ωB97M-V": 0.52, "PBE0-D3(BJ)": 0.51, "r²SCAN-D4": 0.4, "B2GP-PLYP-D3(BJ)": 0.74}, {"member": "e⁻ + Si(CH2Ph)(OMe)3 → Si(OMe)3⁻ + CH2Ph (X = OMe, methoxo)", "note": "In the reference determinant of B2GP-PLYP-D3(BJ), CH2Ph is a mixture of spins (⟨S²⟩ is 0.95, against 0.75 for a pure doublet), which makes B2GP-PLYP-D3(BJ) less sure.", "ωB97M-V": 2.21, "PBE0-D3(BJ)": 2.16, "r²SCAN-D4": 2.03, "B2GP-PLYP-D3(BJ)": 2.44}], "agreement": {"margin": 0.05, "all methods": {"on_each_member's_sign": {"agree": 5, "disagree": 0}, "on_each_pair's_order": {"agree": 10, "disagree": 0}}, "PBE0-D3(BJ) against ωB97M-V": {"on_each_member's_sign": {"agree": 5, "disagree": 0}, "on_each_pair's_order": {"agree": 10, "disagree": 0}, "mean_difference": -0.038, "mean_absolute_difference_as_percent_of_the_mean_size": 2.5, "mean_absolute_difference_in_changes_between_members_as_percent_of_their_mean_size": 4.5}, "r²SCAN-D4 against ωB97M-V": {"on_each_member's_sign": {"agree": 5, "disagree": 0}, "on_each_pair's_order": {"agree": 10, "disagree": 0}, "mean_difference": -0.158, "mean_absolute_difference_as_percent_of_the_mean_size": 9.3, "mean_absolute_difference_in_changes_between_members_as_percent_of_their_mean_size": 9.6}, "B2GP-PLYP-D3(BJ) against ωB97M-V": {"on_each_member's_sign": {"agree": 5, "disagree": 0}, "on_each_pair's_order": {"agree": 10, "disagree": 0}, "mean_difference": 0.22, "mean_absolute_difference_as_percent_of_the_mean_size": 13.0, "mean_absolute_difference_in_changes_between_members_as_percent_of_their_mean_size": 3.9}}}]}